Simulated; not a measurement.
{"formula": "LaNiPt", "space_group": "P-6m2", "property": "magnetocrystalline anisotropy and orbital moments", "method": {"name": "r²SCAN with spin–orbit coupling, in the projected form, by second variation, summed by tetrahedra", "program": "dft", "known_error": "On 20 ferromagnetic metals in our tests, given their measured structures and orders, it had the measured easy direction for 16 and the anisotropy constant within a factor of two for 10, but another order can reverse its sign. r²SCAN has no unique form for spins that can tilt. On 60 random magnets with small cells, in the DFT code but with smearing, older PAW data and coarser k-meshes, the spin–orbit part in its multicollinear form, which we trust less, differed from the projected form's by a median of 21%, and had the other sign for 6. In the projected form, second variation came within 10% of self-consistent runs for 56 of the 58 of those that had both."}, "notes": ["In the calculated order, spins are opposed in all of the Ni–Ni pairs at 4.08 Å and in none at 4.24 Å. The real crystal's pattern can be another.", "With so heavy an element, second variation can be a third off a self-consistent result.", "The anisotropy is for 0 K, and includes the dipolar energy. We haven't tested the orbital moments against measurements.", "The remaining notes are on the crystal's structure and ground state.", "r²SCAN can give a metal moments that are too large, or that the real one lacks, and can choose the wrong order."], "values": {"anisotropy_constant_MJ_per_m3": -2.4, "anisotropy_energy_meV_per_magnetic_atom": -0.95, "easy_plane_at_right_angles_to": "c", "direction_is_clear_of_the_k_point_error": true, "orbital_moments_μB": {"spins along c": {"Ni": 0.077, "Pt": 0.055}, "spins along a": {"Ni": 0.018, "Pt": 0.025}}}, "structure": {"cell": {"a": 4.238, "c": 4.077}, "sites": [["La", "1a", 0, 0, 0], ["Ni", "1d", "1/3", "2/3", 0.5], ["Pt", "1f", "2/3", "1/3", 0.5]], "relaxed_in": "r²SCAN", "starting_structure": "a calculated one from the Alexandria database"}, "ground_state": {"method": "r²SCAN", "program": "dft", "energy_above_hull_meV_per_atom": 68, "magnetic_order": "antiferromagnetic"}, "notes_on_the_results": {"notes": ["Spin–orbit coupling is added to the collinear state by second variation. In r²SCAN the spin moments within atomic spheres are Ni ±0.58, Pt ±0.16 μB.", "The spins lie in the plane at right angles to c. Along c they cost 0.95 meV per magnetic atom more, so K = −2.40 MJ/m³, to within about 0.18 from the k-points and how they are summed.", "In meV per magnetic atom, the energy along a less that along c is made of −0.99 from spin–orbit coupling in second variation with smearing, +0.04 from removing the smearing and +0.00 from the dipolar fields between the atoms (without a sample's shape). Half the change in each element's spin–orbit energy is La −0.27, Ni +1.94, Pt −2.32. That splits what two elements cause together equally between them, and would add up to the first part if second order were exact.", "Orbital moments are means over a site's atoms, projected on orthogonalised (Löwdin) atomic orbitals, in second variation, and positive where parallel to the atom's spin.", "The dipolar part is summed over the spin density of the run without spin–orbit coupling. It leaves out each atom's field on itself, taking an atom to be all the points that lie nearest to it.", "In its projected form, r²SCAN sees the spin density only along the direction that is being tested, so a tilt of the spins away from that direction has no exchange field.", "The finest k-mesh has 10,935 points. The directions' energies are summed on it by tetrahedra, which have no smearing but converge more slowly with the k-mesh. The density, the spin and orbital moments and the elements' shares have a Gaussian smearing of 0.1 eV. The PAW data and the cutoff, of 627 eV, are the defaults of the DFT code.", "The remaining notes are on the crystal's structure and ground state.", "Spin–orbit coupling takes the ground state's density of states at the Fermi level from 0.47 to 0.58 per eV per atom."]}, "run_times": {"this_property": ["r²SCAN single point (6 atoms, 405 k-points, spin-polarised): 10 s on 4 vCPUs (Intel Xeon).", "NumPy and SciPy, dipolar sum over the spin density: 2 s on 4 vCPUs (Intel Xeon).", "r²SCAN single point with force-theorem magnetic anisotropy, continued from the converged state, 2 runs (6 atoms, 405 k-points, spin-polarised): 2.4 min (3,240-point k-mesh for the non-self-consistent bands) and 5.4 min (10,935-point k-mesh for the non-self-consistent bands) on 4 vCPUs (Intel Xeon).", "Together these used 32 vCPU-minutes."]}}